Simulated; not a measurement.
{"formula": "RuZnSi4", "space_group": "I4/mcm", "property": "plasma frequency and Fermi velocity", "method": {"name": "r²SCAN", "program": "The DFT code and BoltzTraP2 26.3.1", "known_error": "In our tests on 28 metals, its plasma frequencies missed the measured ones by 13% in the median and were mostly too high, most of all in the magnets Fe and FeSn, at 1.7 and 2.6 times the measured."}, "notes": ["BoltzTraP2 interpolated the bands from 728 irreducible k-points. The sums over the Fermi surface are at 300 K, without spin–orbit coupling. The plasma frequency is Drude's, unscreened. All electrons are taken to have one mean free path λ, which isn't calculated. Correlations that make electrons heavier are left out."], "values": {"plasma_frequency_eV": 2.1, "rms_fermi_velocity_1e5_m_per_s": 6.13, "resistivity_times_mean_free_path_1e-16_ohm_m2": 70.7, "lowest_plasma_frequency_eV": 1.48, "highest_plasma_frequency_eV": 2.97, "resistivity_times_mean_free_path_along_best_axis_1e-16_ohm_m2": 38.1, "resistivity_times_mean_free_path_along_worst_axis_1e-16_ohm_m2": 124}, "structure": {"cell": {"a": 5.959, "c": 9.765}, "sites": [["Ru", "4a", 0, 0, 0.25], ["Zn", "4c", 0, 0, 0], ["Si", "16l", 0.1429, 0.6429, 0.139]], "relaxed_in": "r²SCAN", "starting_structure": "a calculated one from the Alexandria database"}, "ground_state": {"method": "r²SCAN", "program": "dft", "energy_above_hull_meV_per_atom": 135, "magnetic_order": "none"}, "notes_on_the_results": {"notes": ["The plasma frequency is 1.48 eV in the ab plane and 2.97 along c, with a root mean square of 2.10. On their own k-mesh, these sums have 0.065 states per eV and atom at the Fermi level.", "The resistivity times λ is 124 × 10⁻¹⁶ Ω m² in the ab plane and 38.1 along c, with a harmonic mean of 70.7."]}, "run_times": {"this_property": ["r²SCAN single point with band energies (12 atoms, 245 k-points, bands at 50 k-points): 17 s on 4 vCPUs (Intel Xeon).", "r²SCAN single point with band energies, 6 runs (12 atoms, 245 k-points): from 10 s (bands at 126 k-points) to 29 s (bands at 320 k-points) on 16 vCPUs (Intel Xeon), summing to 2.1 min.", "BoltzTraP2, band interpolation and Boltzmann transport, 4 runs (12 atoms, 4 bands): from 3 s (126 irreducible k-points) to 8 s (728 irreducible k-points) on 4 vCPUs (AMD EPYC), summing to 23 s.", "Together these used 36 vCPU-minutes."]}}